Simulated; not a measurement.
{"formula": "Mo15Se19", "space_group": "R-3c", "property": "orbital make-up of the electronic states", "method": {"name": "r²SCAN, with Löwdin's projections of the states", "program": "our DFT code", "known_error": "In our tests on 61 crystals, our DFT code and VASP agreed within 0.05 eV on a centre and 1 point on a share nine times in ten, but another choice of orbitals often changes a share by 10 to 60% of itself, and typically moves a centre by 0.1 eV, or by 0.3 for an early metal's d and 0.7 for a metal's p."}, "notes": ["Our DFT code projects the states on free atoms' orbitals, made orthogonal by Löwdin's method, and our own script averages over energy, so counts and shares are approximate.", "A shell's centre is the mean energy of the middle 80% of its filled states, over all its element's atoms, and its marks are the means around their 10% and 90% points. Its count includes its share of the bonds, so a formally empty shell has one too.", "Energies are from the Fermi level, and states are counted down to −17 eV. A shell may have gaps between its marks, so its centre is a mean and needn't be a level. Weight in a distant band can pull a mark far out, and the centre too.", "Densities of states are of both spins, and are converged to about 5%, except beside narrow peaks and in dips. Those at the Fermi level are averaged over about 0.1 eV, so beside a steep edge they take in its tail.", "The rest of the states lies in shells that aren't named, such as most elements' outer s, or in no orbital, as between the atoms. Most metals' empty p shells aren't projected on, so their neighbours' counts and shares take in part of that weight.", "These states are calculated without spin–orbit coupling, which would split Se 4p."], "structure": {"cell": {"a": 9.647, "c": 59.134}, "sites": [["Mo", "18e", 0.1592, 0, 0.25], ["Mo", "36f", 0.0114, 0.164, 0.7113], ["Mo", "36f", 0.0192, 0.1671, 0.9803], ["Se", "12c", 0, 0, 0.0539], ["Se", "12c", 0, 0, 0.1772], ["Se", "18e", 0.6904, 0, 0.25], ["Se", "36f", 0.0083, 0.3744, 0.6825], ["Se", "36f", 0.01, 0.37, 0.9517]], "relaxed_in": "r²SCAN", "starting_structure": "a measured one from the Crystallography Open Database"}, "values": {"filled_shells": {"Mo 4d": {"electrons_per_atom": 5.2, "centre_eV": -2.48, "lower_mark_eV": -6.0, "upper_mark_eV": -0.5}, "Se 4p": {"electrons_per_atom": 4.3, "centre_eV": -3.16, "lower_mark_eV": -5.2, "upper_mark_eV": -1.0}}, "states_at_the_fermi_level_per_eV_per_atom": 0.49, "mean_states_per_eV_per_atom_in_ranges_from_the_fermi_level": {"−1.5 to 0 eV": 0.83, "−0.3 to 0 eV": 0.61, "0 to 0.3 eV": 0.6, "0 to 1.5 eV": 0.22}, "shares_at_the_fermi_level_percent": {"Mo 4d": 65, "Se 4p": 31, "the rest": 3}, "states_at_the_fermi_level_per_eV_per_atom_of_its_element": {"Mo 4d": 0.73, "Se 4p": 0.27}}, "ground_state": {"method": "r²SCAN", "program": "our DFT code", "energy_above_hull_meV_per_atom": 49, "magnetic_order": "none"}, "notes_on_the_results": {"notes": ["Within 1.5 eV of the Fermi level the density of states, per eV and atom and averaged over about 0.1 eV, is highest (1.13) at −1.20 eV. Unaveraged, it is under 0.002, as in a gap or a very light band, from about +0.57 to +0.87 eV."]}, "run_times": {"this_property": ["Our DFT code, r²SCAN single point with density of states (68 atoms, 5×5×5 k-mesh, 8×8×8 k-mesh for the density of states): 22 min on 16 vCPUs (AMD EPYC)."]}}